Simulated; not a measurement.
{"formula": "Ce2Ni2Zn", "space_group": "Immm", "property": "a calculation that gave no result", "of": {"calculation": "magnetocrystalline anisotropy", "settings": {"functional": "r2SCAN", "self-consistent": false}}, "method": {"name": "magnetocrystalline anisotropy, for the crystal as relaxed in r²SCAN", "program": "dft"}, "notes": ["The remaining notes are on the crystal's structure and ground state.", "r²SCAN leaves the 4f electron of trivalent Ce at the Fermi level, which can make an insulator a metal. A partly filled 4f shell has several states in r²SCAN, and a calculation can end in one that is up to 0.1 eV per atom above the lowest.", "r²SCAN can give a metal moments that are too large, or that the real one lacks, and can choose the wrong order."], "structure": {"cell": {"a": 4.4, "b": 5.407, "c": 7.844}, "sites": [["Ce", "4i", 0, 0, 0.2994], ["Ni", "4g", 0, 0.2586, 0], ["Zn", "2b", 0, 0.5, 0.5]], "relaxed_in": "r²SCAN", "starting_structure": "a calculated one from the Materials Project"}, "ground_state": {"method": "r²SCAN", "program": "dft", "energy_above_hull_meV_per_atom": 71, "magnetic_order": "antiferromagnetic"}, "notes_on_the_results": {"notes": ["The anisotropy is not settled, since the spins' response to spin–orbit coupling could not be solved."]}, "run_times": {"this_calculation": ["r²SCAN single point with force-theorem magnetic anisotropy, stopped by an error (10 atoms, 245 k-points, spin-polarised): 89 s on 16 vCPUs (AMD EPYC)."]}}